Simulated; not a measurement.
{"formula": "SrNi2P4", "space_group": "I4/mmm", "property": "plasma frequency and Fermi velocity", "method": {"name": "r²SCAN", "program": "The DFT code and BoltzTraP2 26.3.1", "known_error": "In our tests on 28 metals, its plasma frequencies missed the measured ones by 13% in the median and were mostly too high, most of all in the magnets Fe and FeSn, at 1.7 and 2.6 times the measured."}, "notes": ["BoltzTraP2 interpolated the bands from 405 irreducible k-points. The sums over the Fermi surface are at 300 K, without spin–orbit coupling. The plasma frequency is Drude's, unscreened. All electrons are taken to have one mean free path λ, which isn't calculated. Correlations that make electrons heavier are left out."], "structure": {"cell": {"a": 6.563, "c": 5.489}, "sites": [["Sr", "2a", 0, 0, 0], ["Ni", "4d", 0, 0.5, 0.25], ["P", "8j", 0.2608, 0.5, 0]], "relaxed_in": "r²SCAN", "starting_structure": "a calculated one from the Alexandria database"}, "values": {"plasma_frequency_eV": 3.38, "rms_fermi_velocity_1e5_m_per_s": 5.07, "resistivity_times_mean_free_path_1e-16_ohm_m2": 22.8, "lowest_plasma_frequency_eV": 3.19, "highest_plasma_frequency_eV": 3.47, "resistivity_times_mean_free_path_along_best_axis_1e-16_ohm_m2": 22.5, "resistivity_times_mean_free_path_along_worst_axis_1e-16_ohm_m2": 23.5}, "ground_state": {"method": "r²SCAN", "program": "dft", "energy_above_hull_meV_per_atom": 0, "magnetic_order": "none"}, "notes_on_the_results": {"notes": ["The plasma frequency is 3.47 eV in the ab plane and 3.19 along c, with a root mean square of 3.38. On their own k-mesh, these sums have 0.29 states per eV and atom at the Fermi level.", "The resistivity times λ is 22.5 × 10⁻¹⁶ Ω m² in the ab plane and 23.5 along c, with a harmonic mean of 22.8."]}, "run_times": {"this_property": ["r²SCAN single point with band energies, 2 runs (7 atoms, 360 k-points): 12 s (bands at 75 k-points) and 15 s (bands at 163 k-points) on 4 vCPUs (AMD EPYC).", "r²SCAN single point with band energies, 3 runs (7 atoms, 360 k-points): from 8 s (bands at 320 k-points) to 10 s (bands at 405 k-points) on 16 vCPUs (AMD EPYC), summing to 26 s.", "BoltzTraP2, band interpolation and Boltzmann transport, 3 runs (7 atoms, 3 bands): from 6 s (75 irreducible k-points) to 8 s (405 irreducible k-points) on 4 vCPUs (AMD EPYC), summing to 20 s.", "Together these used 10 vCPU-minutes."]}}